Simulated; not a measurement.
{"formula": "Nb2B3", "space_group": "Cmcm", "property": "Seebeck coefficient against doping and temperature", "of": {"carriers": "electrons"}, "method": {"name": "Boltzmann equation at a constant relaxation time, on r²SCAN's bands with spin–orbit coupling", "program": "The DFT code and BoltzTraP2 26.3.1", "known_error": "In our tests on six undoped semimetals at 300 K, it had the wrong sign in four, and missed the measured coefficients by 9 to 177 μV/K. In later tests with the DFT code on ScAs and WSi₂, whose bands overlap by over 1 eV, it had the right signs, and missed their small coefficients by up to 7 μV/K. Our only test on a doped crystal whose bands overlap by over 0.1 eV in r²SCAN was Cu₃SbSe₄, which is really a semiconductor, and there it missed measured coefficients by up to 340 μV/K."}, "notes": ["Each mass is that of one parabolic band with as many electrons and the same conductivity or Seebeck coefficient. Those are of the electrons alone, and count the undoped crystal's own among them.", "The values without an axis are for grains of all orientations side by side.", "While one sign of carrier conducts, the coefficient depends on how the relaxation time changes with energy, and not on its length. The second set of values has scattering in proportion to the density of states, which in doped crystals missed measurements by more, nearly always falling short, and sometimes had the wrong sign. Among undoped semimetals it had the measured sign in CoSi, NbP, NbAs, TaAs and ScAs, but on r²SCAN's bands not in Fe₂VAl.", "Doping only moves the Fermi level in the static crystal's bands, which is crude at 10²¹ per cm³. Phonon drag and polarons are left out, and whether the crystal can be so doped or so heated isn't calculated."], "caution": "Some of these results are doubtful; see the notes after them.", "values": {"seebeck_coefficient_microvolt_per_K": null}, "structure": {"cell": {"a": 3.308, "b": 19.487, "c": 3.128}, "sites": [["Nb", "4c", 0, 0.0689, 0.25], ["Nb", "4c", 0, 0.7975, 0.25], ["B", "4c", 0, 0.3844, 0.25], ["B", "4c", 0, 0.477, 0.25], ["B", "4c", 0, 0.6652, 0.25]], "relaxed_in": "r²SCAN", "starting_structure": "a calculated one from the Materials Project"}, "ground_state": {"method": "r²SCAN", "program": "dft", "energy_above_hull_meV_per_atom": 0, "magnetic_order": "none"}, "notes_on_the_results": {"notes": ["The interpolation misses further points by about 27 meV, which is more than our check allows. So the figures are only a guide, and aren't counted as this crystal's values.", "The undoped crystal's own electrons and holes change the coefficient by 10 μV/K or more up to 10²¹ per cm³ at 300 K, up to 10²¹ at 600 K and up to 10²¹ at 900 K, and the second set's often at heavier doping and lower temperature too. Those values hang on the overlap, and on giving electrons and holes the same relaxation time. r²SCAN can close a real gap.", "The bands have an overlap of 3.60 eV, against an overlap of 3.70 eV without spin–orbit coupling. A narrow gap or an overlap can change much with the method, and these results with it.", "Within 0.3 eV of their bottom, the conduction bands have minima at a point near k = (0, 0.78, 0.5) (2 valleys) and at a point near k = (0, 0, 0.29) (2 valleys, 0.29 eV higher). Here k is in the reciprocal axes of the conventional cell. Valleys with a barrier of under 15 meV between them count as one.", "BoltzTraP2 interpolated the bands from 767 k-points that symmetry leaves distinct, and misses further points in and around the overlap by about 27 meV.", "If the real crystal has a gap, even HSE06 may leave it too narrow or closed, since the structure was relaxed without one, which can move the bonds that set it.", "The undoped values hang on the overlap, and the coefficient above all on the assumption that electrons and holes have the same relaxation time.", "The highest power factor is sought among the dopings of 10¹⁷ to 10²¹ per cm³ that give the coefficient the carriers' own sign, and leave the Fermi level within 0.5 eV of the overlap. At 300, 600 and 900 K it is still rising at one of those limits. At 300, 600 and 900 K its coefficient is under 100 μV/K in size, so the carriers' own conduction of heat would leave a poor thermoelectric."]}, "run_times": {"this_property": ["r²SCAN+SOC single point with band energies, 4 runs (10 atoms, 640 k-points): from 17 s (bands at 90 k-points) to 27 s (bands at 255 k-points) on 16 vCPUs (AMD EPYC), summing to 91 s.", "BoltzTraP2, band interpolation and Boltzmann transport (10 atoms, 16 bands, 767 irreducible k-points): 47 s on 4 vCPUs (Intel Xeon).", "BoltzTraP2, band interpolation and search for valleys (10 atoms, 16 bands, 767 irreducible k-points): 31 s on 4 vCPUs (Intel Xeon).", "Together these used 29 vCPU-minutes."]}}